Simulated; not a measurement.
{"material": "amorphous Zr₆₆.₇Co₁₆.₆Fe₁₆.₆", "nominal_atomic_percent": {"Co": 16.6, "Fe": 16.6, "Zr": 66.7}, "how_its_cells_were_made": "The learned potential PET-OMat-S 1.0 cooled 6 melts of about 96 atoms (starting temperature 1700 to 2000 K) at 13 to 15 K/ps, with its pressure corrected to DFT's, to 45% of their starting temperature, and then to 300 K in a few ps. VASP, in r²SCAN at one k-point, with collinear spin from a ferromagnetic start, then relaxed each glass's atoms and volume at 0 K. So fast a quench leaves more disorder than a real glass has, and the composition may really crystallise or unmix.", "cell": "Number 1 of 6. One cell's values scatter about the glass's.", "atoms_in_the_cell": {"Co": 16, "Fe": 16, "Zr": 65}, "structure": {"method": "A learned potential's quench, relaxed in r²SCAN by VASP.", "cubic_cell_side_angstrom": 12.267, "positions_angstrom": {"Co": [[1.39, 8.66, 4.04], [4.0, 4.7, 9.64], [4.43, 10.92, 2.39], [12.21, 11.23, 3.15], [5.06, 2.48, 3.88], [10.17, 9.58, 10.62], [4.95, 6.76, 2.66], [4.74, 7.21, 8.92], [7.33, 1.13, 3.31], [6.08, 4.91, 7.67], [11.85, 3.49, 0.89], [4.65, 7.75, 6.6], [10.78, 3.89, 5.99], [3.76, 10.85, 6.52], [10.35, 11.72, 7.01], [1.14, 1.62, 8.41]], "Fe": [[3.58, 3.79, 4.93], [9.48, 9.56, 3.48], [6.53, 3.35, 0.04], [2.37, 8.69, 11.98], [1.53, 4.17, 2.86], [4.32, 8.46, 10.87], [5.2, 0.29, 7.4], [2.72, 0.57, 0.05], [10.3, 1.05, 0.0], [2.15, 2.63, 1.14], [7.66, 1.12, 0.94], [1.05, 6.08, 7.35], [12.13, 6.0, 10.05], [5.93, 1.08, 11.45], [8.44, 4.45, 11.07], [0.18, 6.11, 2.51]], "Zr": [[5.26, 12.17, 4.62], [2.47, 7.43, 1.87], [9.31, 8.27, 5.98], [6.95, 10.99, 2.17], [2.53, 6.13, 4.48], [3.83, 2.96, 11.5], [1.14, 11.54, 7.57], [1.53, 3.97, 9.18], [4.96, 1.22, 1.68], [9.77, 12.16, 2.59], [10.88, 11.93, 9.53], [8.32, 11.27, 11.58], [7.18, 7.13, 7.75], [9.15, 2.17, 4.95], [6.85, 8.7, 10.57], [6.26, 2.76, 6.01], [6.38, 5.52, 10.26], [4.09, 6.13, 11.87], [8.38, 3.95, 8.27], [8.85, 9.87, 8.51], [3.81, 9.75, 8.71], [9.47, 6.46, 3.2], [10.9, 3.85, 10.65], [6.25, 11.51, 9.39], [2.16, 11.08, 4.62], [5.42, 8.58, 1.16], [4.24, 8.9, 4.15], [12.09, 8.01, 11.62], [11.74, 8.68, 2.42], [9.31, 3.16, 1.15], [10.47, 5.89, 0.68], [6.26, 9.81, 6.67], [8.63, 5.24, 5.63], [5.74, 2.58, 9.08], [2.5, 1.71, 3.55], [11.34, 11.02, 0.21], [10.96, 2.19, 7.85], [0.07, 1.2, 1.9], [4.55, 11.02, 11.82], [8.48, 1.85, 10.54], [11.57, 10.06, 5.41], [0.98, 3.73, 5.99], [1.25, 5.06, 12.24], [0.64, 1.48, 11.11], [11.29, 3.81, 3.48], [3.22, 1.64, 6.59], [8.12, 0.74, 7.66], [11.88, 6.71, 5.14], [8.45, 11.32, 5.17], [3.34, 0.58, 9.51], [11.89, 0.81, 5.19], [7.11, 3.72, 3.04], [7.22, 8.36, 3.85], [7.15, 5.98, 1.03], [11.81, 8.86, 8.49], [4.09, 4.38, 2.16], [2.04, 8.44, 6.53], [2.06, 10.66, 1.57], [2.07, 7.13, 9.57], [5.65, 5.86, 4.93], [8.91, 8.67, 0.95], [1.43, 10.61, 10.51], [10.84, 5.86, 7.83], [3.57, 5.31, 7.26], [9.38, 6.96, 10.3]]}}, "density": {"method": "The volume that VASP's r²SCAN gave after the learned potential's quench.", "known_error": "Against 31 measured amorphous metals it was 3% high on average, and its root-mean-square error in a change was 9%.", "g_per_cm3": 6.99}}